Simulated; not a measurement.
{"formula": "Hg3CrSe2F6", "space_group": "P-3m1", "property": "relaxed structure and formation energy", "method": {"name": "r²SCAN+U+rVV10 (U = 1 eV on Cr)", "program": "dft", "known_error": "On oxides and halides with a U in our tests, it missed measured formation enthalpies by 0.03 eV per atom and volumes by 2% on average; but in 131 F-rich crystals, r²SCAN+rVV10, mostly without a U, made every volume smaller than the measured one, by 6% on average. Its competing phases and elements may have used any of our builds. Put on one zero, their energies agreed within 0.13 meV per atom in nine of ten, but about one magnetic run in fifty ended in another state."}, "notes": ["A learned potential took the relaxation's first steps, and DFT finished it. No distortion of lower symmetry was looked for, except any that an order of spins or orbitals brings, so the crystal may be unstable against one.", "The values with spin–orbit coupling rest on a further run, with no atom moved and the spins started along c. All the others leave it out.", "The hull is built from a list of measured and predicted phases of these elements, in the same method. Most of those were relaxed by a learned potential and then loosely by DFT, which in a few left the potential's cell as it was.", "The energies of the metals with a U, and of O₂, F₂ and Cl₂, each have a shift that is fitted to measured formation enthalpies.", "In our tests on fluorides of Cr and Co, the method favoured the metal's higher valence by about 0.2 eV per metal atom, which bears on the energy above the hull.", "Our list of phases has no other structure of this formula, so none was compared.", "In our tests on five chlorides and bromides, the gap in r²SCAN with a U was up to 1.5 eV too narrow. We have tested no fluoride, whose gap may be several eV too narrow.", "r²SCAN+U+rVV10 can choose the wrong magnetic order, or give one to a crystal that really has none."], "caution": "Some of these results are doubtful; see the notes after them.", "values": {"formation_energy_eV_per_atom": -1.644, "energy_above_hull_meV_per_atom": 83, "band_gap_eV": 1.01, "gap_is_direct": false, "least_direct_gap_eV": 1.04, "density_g_per_cm3": 6.97, "volume_Å3_per_atom": 18.38, "magnetic_order": "ferromagnetic", "kind_of_order_is_decided_in_this_method": false, "net_moment_μB_per_formula_unit": 2.0, "formation_energy_with_spin_orbit_eV_per_atom": -1.642, "band_gap_with_spin_orbit_eV": 0.98, "dimensions_of_bonding": 2, "is_polar": false, "nearest_neighbours_Å": {"Cr–F": 1.83, "Hg–Se": 2.48}, "neighbours": {"Hg": "2 Se at 2.48 Å (180° apart)", "Cr": "6 F at 1.83 Å [CrF₆ octahedron]", "Se": "3 Hg at 2.48 Å", "F": "1 Cr at 1.83 Å"}, "shortest_distances_of_other_pairs_Å": {"Hg–Hg": 3.77}, "lowest_mixture_of_other_formulas": [{"formula": "Hg3Se2F2", "space_group": "I2_13", "share_of_atoms": 0.518, "formation_energy_eV_per_atom": -0.902, "structure_is_from": "the Materials Project"}, {"formula": "CrF3", "space_group": "R-3c", "share_of_atoms": 0.333, "formation_energy_eV_per_atom": -3.045, "structure_is_from": "the Materials Project"}, {"formula": "SeF4", "space_group": "P2_12_12_1", "share_of_atoms": 0.093, "formation_energy_eV_per_atom": -1.811, "structure_is_from": "the Materials Project"}, {"formula": "HgF", "space_group": "I4/mmm", "share_of_atoms": 0.056, "formation_energy_eV_per_atom": -1.363, "structure_is_from": "the Materials Project"}], "energy_above_that_mixture_meV_per_atom": 83}, "structure": {"cell": {"a": 7.54, "c": 4.481}, "sites": [["Hg", "3e", 0.5, 0, 0], ["Cr", "1b", 0, 0, 0.5], ["Se", "2d", "1/3", "2/3", 0.2661], ["F", "6i", 0.1155, 0.8845, 0.2701]], "relaxed_in": "r²SCAN+U+rVV10 (U = 1 eV on Cr)", "before_relaxation": {"source": "a calculated one, made by putting other elements into a structure from the Materials Project or the Crystallography Open Database and relaxing it with the learned potential PET-OMat", "space_group": "P-3m1", "cell": {"a": 7.682, "c": 5}, "sites": [["Hg", "3e", 0.5, 0, 0], ["Cr", "1b", 0, 0, 0.5], ["Se", "2d", "1/3", "2/3", 0.2331], ["F", "6i", 0.1158, 0.8842, 0.2881]]}}, "notes_on_the_results": {"notes": ["Another state ties with parallel spins, which are shown by convention.", "The lowest orders that were compared lie within 1 meV per magnetic atom of each other, so in this method the crystal would order only below about 10 K, if at all, unless other pairs of spins couple more strongly.", "The strongest bonds, judged by their lengths, form layers and separate CrF₆ groups, and the shortest contact between those is Se–F at 2.84 Å.", "The formation energy is relative to solid Hg, Cr's fitted energy, trigonal Se and F₂'s fitted energy.", "The magnetic order is undecided, since the lowest states are too close to rank with confidence.", "The gap depends on the order: in r²SCAN+U+rVV10 and on the same k-points, another state, with opposed spins and no net moment, has a gap that is 0.21 eV wider.", "Occupations of the d shells' natural orbitals, out of 1 for each spin, with U = 1 eV on Cr: Cr, majority 0.96 × 2, 0.34 × 2, 0.27 and minority 0.29 × 2, 0.19, 0.15 × 2.", "The electrons with a U may settle in several states, and this is the lowest that a search found in this cell.", "The band gap is indirect, from Γ to K. Both edges of the gap belong to the majority spin. The least direct gap within one spin lies at Γ."]}, "run_times": {"relaxation_and_ground_state": ["r²SCAN+U+rVV10 single point, 3 runs (12 atoms): from 28 s (36 k-points, light settings) to 41 s (36 k-points, spin-polarised) on 4 vCPUs (Intel Xeon), summing to 1.8 min.", "r²SCAN+U+rVV10 search for the lowest filling of the orbitals, 2 runs (12 atoms, spin-polarised, light settings): 34 s (16 k-points) and 61 s (9 k-points) on 4 vCPUs (Intel Xeon).", "r²SCAN+U+rVV10 single point, 7 runs (spin-polarised): from 12 s (12 atoms, 60 k-points, light settings) to 28 s (24 atoms, 18 k-points, light settings) on 4 vCPUs (Intel Xeon), summing to 2.2 min.", "r²SCAN+U+rVV10 single point, 5 runs (24 atoms, spin-polarised, light settings): from 6 s (30 k-points) to 23 s (36 k-points) on 16 vCPUs, summing to 54 s.", "r²SCAN+U+rVV10 relaxation, 5 runs (spin-polarised): from 9 s (12 atoms, 250 k-points, 2 steps) to 17 s (24 atoms, 5×5×5 k-mesh, 2 steps) on 16 vCPUs, summing to 62 s.", "r²SCAN+U+rVV10 single point with band energies, 2 runs (12 atoms, 250 k-points, spin-polarised): 9 s (bands at 7 k-points) and 38 s (bands at 56 k-points) on 16 vCPUs.", "r²SCAN+U+rVV10 single point with band energies (12 atoms, 36 k-points, bands at 12 k-points, spin-polarised): 34 s on 4 vCPUs (Intel Xeon).", "r²SCAN+U+rVV10+SOC single point with band energies (12 atoms, 36 k-points, bands at 12 k-points): 13 s on 16 vCPUs (AMD EPYC).", "Together these used 71 vCPU-minutes."]}}